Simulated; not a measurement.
{"formula": "La5Ir2", "space_group": "C2/c", "property": "plasma frequency and Fermi velocity", "method": {"name": "r²SCAN", "program": "The DFT code and BoltzTraP2 26.3.1", "known_error": "In our tests on 28 metals, its plasma frequencies missed the measured ones by 13% in the median and were mostly too high, most of all in the magnets Fe and FeSn, at 1.7 and 2.6 times the measured."}, "notes": ["BoltzTraP2 interpolated the bands from 7958 irreducible k-points. The sums over the Fermi surface are at 300 K, without spin–orbit coupling. The plasma frequency is Drude's, unscreened. All electrons are taken to have one mean free path λ, which isn't calculated. Correlations that make electrons heavier are left out.", "These are the figures of the magnetic order that is given, and can change much with that order."], "caution": "The crystal's structure or ground state is in some doubt; see the notes after the results.", "values": {"plasma_frequency_eV": 1.98, "rms_fermi_velocity_1e5_m_per_s": 2.09, "resistivity_times_mean_free_path_1e-16_ohm_m2": 28.2, "lowest_plasma_frequency_eV": 1.92, "highest_plasma_frequency_eV": 2.02, "resistivity_times_mean_free_path_along_best_axis_1e-16_ohm_m2": 27.0, "resistivity_times_mean_free_path_along_worst_axis_1e-16_ohm_m2": 29.0, "spin_polarisation_of_current_percent": 10}, "structure": {"cell": {"a": 17.014, "b": 6.845, "c": 7.393, "beta": 94.97}, "sites": [["La", "4e", 0, 0.0736, 0.25], ["La", "8f", 0.0912, 0.3935, 0.9095], ["La", "8f", 0.2157, 0.064, 0.3294], ["Ir", "8f", 0.1126, 0.2097, 0.5812]], "relaxed_in": "r²SCAN", "starting_structure": "a calculated one from the Materials Project"}, "ground_state": {"method": "r²SCAN", "program": "dft", "energy_above_hull_meV_per_atom": 0, "magnetic_order": "ferromagnetic", "kind_of_order_is_decided_in_this_method": false}, "notes_on_the_results": {"notes": ["The plasma frequency is 2.02 eV at 26° from the normal to the ab plane, 1.99 along b and 1.92 at 26° from a, with a root mean square of 1.98.", "The resistivity times λ is 27.0 × 10⁻¹⁶ Ω m² at 26° from the normal to the ab plane, 28.6 along b and 29.0 at 26° from a, with a harmonic mean of 28.2.", "The mean plasma frequency is 1.47 eV for the majority spin and 1.33 eV for the minority spin, which add in squares. In these sums the two spins have 0.55 and 0.50 states per eV and atom, with root-mean-square velocities of 2.14 and 2.04 × 10⁵ m/s. With one relaxation time, the current's spin polarisation is 10%, in favour of the majority spin.", "The remaining notes are on the crystal's structure and ground state.", "The magnetic order is undecided, since the lowest states are too close to rank with confidence. DFT often gives a metal weak moments that the real one lacks, so this one's may not be real."]}, "run_times": {"this_property": ["r²SCAN single point with band energies, 32 runs (14 atoms, 200 k-points, spin-polarised): from 91 s (bands at 57 k-points) to 6.4 min (bands at 531 k-points) on 16 vCPUs, summing to 86 min.", "BoltzTraP2, band interpolation and Boltzmann transport, 5 runs (14 atoms): from 4 s (19 bands, 57 irreducible k-points) to 54 s (20 bands, 2,806 irreducible k-points) on 4 vCPUs (AMD EPYC), summing to 77 s.", "BoltzTraP2, band interpolation and Boltzmann transport (14 atoms, 20 bands, 7,958 irreducible k-points): 3.4 min on 32 vCPUs (AMD EPYC).", "Together these used 25 vCPU-hours."]}}